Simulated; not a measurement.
{"formula": "Si", "space_group": "Fd-3m", "property": "a dopant's or impurity's charge states, levels and formation energy", "of": {"defect": "O on Si's site"}, "series": ["Guests on Si's site in Si (Fd-3m)", "O on Si's site in different crystals"], "results": {"r²SCAN": {"method": {"name": "r²SCAN supercell at one k-point, searched from several starting structures in PBEsol, corrected for its size, and set against HSE06's band edges, with the energies of the states that are stable or nearly so from a larger supercell of 128 atoms at four k-points", "program": "VASP 6.6.1 for the supercells and the alignment of the band edges, and our DFT code for the host's permittivities, gap in HSE06 and competing phases, with our own scripts for the search, the relaxations and the size correction", "known_error": "As it's run here, against 16 measured levels of s and p elements on a site (12 in Si or Ge), this method was 0.09 eV off on average, or 7% of the gap (34% at worst), where guessing mid-gap is 31% off. That passed our mark. It gave no value for 2 more. The tests of the method as it's run here weren't blind: the calculation, and our rules for which values count, were refined after results on those cases had been seen, though nothing was fitted to them. Formation energies were checked only for 8 interstitial 3d metals in Si, and were 0.43 eV (16%) from measured ones on average, and mostly too low.", "formation_energies": "They are VASP's, all raised by 0.07 eV, which is our DFT code's difference from it on single points at a charge of 0, each with its own elements. That is because VASP's PAW files here are lighter."}, "values": {"host_band_gap_in_HSE06_eV": 1.14, "stable_charges": [0, -1], "further_charges_may_be_stable": true, "transition_levels": [{"charges": "0/-1", "above_valence_band_eV": 0.89, "below_conduction_band_eV": 0.25}], "formation_energy_with_fermi_level_at_valence_band_top_eV": {"0": 4.07, "-1": 4.96, "-2": 6.44}, "formation_energy_with_fermi_level_in_mid_gap_eV": 4.07, "growth_for_these_energies": {"favours_the_defect": "most", "chemical_potentials_from_elements_at_0_K_eV": {"O": -4.53, "Si": 0.0}, "in_equilibrium_with": ["solid SiO₂ from the Materials Project"]}, "unpaired_electrons": {"0": 0, "-1": 1}, "capture_of_a_carrier": {"check_of_the_relaxation_energy": {"method": "r²SCAN in VASP, on its own structures, corrected for each cell's size", "in_128_atoms_with_four_k_points_eV": 0.12}, "charge_before": -1, "captures": "hole", "zero_phonon_line_eV": 0.89, "mean_phonon_energy_meV": null, "huang_rhys_factor": null, "emission_peak_if_radiative_eV": 0.72, "emission_width_at_300_K_eV": null}}, "bader_charges": {"method": "Bader's partition of r²SCAN's density in our DFT code, on VASP's structures and spins, in units of e. They are usually much smaller than formal charges.", "doubt": "For this defect, or for many in silicon, our DFT code warned of the partition, or left some electrons in basins without a nucleus. So all these charges may be far off.", "by_the_cell's_charge": {"0": {"guest": -1.69, "atom_that_it_replaces": 0.0, "nearest_neighbours": [{"element": "Si", "count": 2, "mean_charge": 0.8, "in_the_perfect_crystal": 0.0}]}, "−1": {"guest": -1.71, "atom_that_it_replaces": 0.0, "nearest_neighbours": [{"element": "Si", "count": 2, "mean_charge": 0.81, "in_the_perfect_crystal": 0.0}]}}}, "second_code": {"method": "Our DFT code repeated the stable states in r²SCAN as single points on VASP's structures and spins, with its own PAW files and its own energies of the elements. It then searched each for a lower electronic state, with the spin free and the atoms held. The structures, the band edges, any change in a larger supercell and any hydrogen-like estimate are taken from the first calculation, so those aren't checked.", "levels_above_valence_band": {"(0/−1)": {"VASP_eV": 0.89, "dft_eV": 0.88, "difference_as_percent_of_the_gap": -1.0}}, "formation_energy_from_the_elements_in_mid_gap": {"VASP_eV": -0.53, "dft_eV": -0.46, "difference_as_percent": 12.5}, "search_by_charge": {"0": "It found no state more than 0.05 eV lower.", "−1": "It found no state more than 0.05 eV lower."}}, "g0w0": {"method": "Our DFT code ran G₀W₀ from r²SCAN, without spin–orbit coupling, on the host's own cell, with a k-mesh of 5×5×5, and on the defect's closed shells, with the supercell's 54 sites and one k-point. A closed shell's quasiparticle gives the level with the atoms held, and our own code corrects that for the cell's size, taking its charge as a point. VASP's energy of the relaxation that follows is added where an electron leaves, and subtracted where one arrives. A level that takes several electrons at once is the mean of its steps. These levels weren't converged in the cell's size or checked against measurements, and a d or f level can depend strongly on the functional from which G₀W₀ starts.", "host's_gap_eV": 1.29, "levels": {"(0/−1)": {"r²SCAN's_level_as_percent_of_HSE06's_gap": 78, "G₀W₀'s_level_above_its_valence_band_eV": 1.0, "as_percent_of_its_gap": 77, "steps": [{"from_charge": 0, "to_charge": -1, "G₀W₀'s_level_with_the_atoms_held_eV": 1.44, "r²SCAN's_relaxation_energy_eV": 0.12, "further_fall_to_the_orientation_as_found_eV": 0.23, "note": "That relaxation is to the final state as relaxed again from its copy nearest the initial structure. The further fall is probably an artefact of this supercell and its k-point. It enters the level as a relaxation does, since the larger supercell's change counts from the orientation as found.", "change_in_a_larger_supercell_eV": -0.11}]}}}}, "HSE06": {"method": {"name": "HSE06 supercell at one k-point, with the atoms relaxed from where r²SCAN left them after a search in PBEsol, and corrected for its size, with r²SCAN's changes of energy in a larger supercell of 128 atoms at four k-points", "program": "Our DFT code, after the semilocal runs in VASP 6.6.1, with our own scripts for the search, the relaxations and the size correction", "known_error": "As it's run here, against 18 measured levels of s and p elements on a site (13 in Si or Ge), this method was 0.08 eV off on average, or 9% of the gap (36% at worst), and mostly too high, where guessing mid-gap is 32% off. That passed our mark. The tests of the method as it's run here weren't blind: the calculation, and our rules for which values count, were refined after results on those cases had been seen, though nothing was fitted to them."}, "values": {"host_band_gap_eV": 1.14, "stable_charges": [0, -1], "further_charges_may_be_stable": true, "transition_levels": [{"charges": "0/-1", "above_valence_band_eV": 0.83, "below_conduction_band_eV": 0.31}]}}, "DD-RSH-CAM": {"method": {"name": "DD-RSH-CAM supercell at one k-point, with the atoms relaxed from where r²SCAN left them after a search in PBEsol, and corrected for its size, with r²SCAN's changes of energy in a larger supercell of 128 atoms at four k-points", "program": "Our DFT code, after the semilocal runs in VASP 6.6.1, with our own scripts for the search, the relaxations and the size correction", "known_error": "As it's run here, against 16 measured levels of s and p elements on a site (13 in Si or Ge), this method was 0.10 eV off on average, or 10% of the gap (42% at worst), and mostly too high, where guessing mid-gap is 31% off. That passed our mark. It gave no value for 2 more. The tests of the method as it's run here weren't blind: the calculation, and our rules for which values count, were refined after results on those cases had been seen, though nothing was fitted to them."}, "values": {"host_band_gap_eV": 1.09, "stable_charges": [0, -1], "further_charges_may_be_stable": true, "transition_levels": [{"charges": "0/-1", "above_valence_band_eV": 0.8, "below_conduction_band_eV": 0.29}]}}}, "formation_energy_from_the_elements_in_mid_gap": {"about": "The guest comes from its element at 0 K, and any atom that it replaces returns to its own, so no compound limits their chemical potentials. The Fermi level is in the middle of HSE06's gap, and each method has its own lowest charge there. The elements have r²SCAN's structures and magnetic orders in each method, but for weak moments and moves worth under 0.05 eV, and any change that r²SCAN found in a larger supercell is added in each. Unless it's noted otherwise, the r²SCAN and rev-vdW-DF2 values are VASP's, shifted by our DFT code's difference from it on single points in r²SCAN. The HSE06 value comes from the same code and supercells as its levels, with no dispersion forces. The rev-vdW-DF2 value comes from single points in VASP on r²SCAN's structures and spins, at each charge within 0.5 eV of the lowest in r²SCAN. HSE06's and rev-vdW-DF2's formation energies haven't been checked against measurements.", "r²SCAN": {"program": "VASP, shifted towards our DFT code", "charge": 0, "energy_eV": -0.46}, "HSE06": {"program": "our DFT code", "charge": 0, "energy_eV": -0.1, "by_charge_with_fermi_level_at_valence_band_top_eV": {"0": -0.1, "−1": 0.72}}, "rev-vdW-DF2": {"program": "VASP, shifted towards our DFT code", "charge": 0, "energy_eV": -0.78}, "agreement": {"on_the_sign": "too near zero to tell", "spread_eV": 0.68, "spread_as_percent_of_the_mean_size": 152}}, "explaining_quantities": {"about": "These are for the first supercell, and the charges that came out stable, except those whose energy is only an estimate. Each functional relaxes from the last one's structure, and stops once it's predicted to gain under 8 meV more (16 in r²SCAN, after its first step), so distances may be a few hundredths of an Å off its own minimum, or still the last one's. One k-point can split bonds that should be equal, by as much as 6% for a soft centre in a narrow gap, and so a splitting of that size doesn't show a real distortion. A guest's move off its site may be false too. Orbitals are Kohn–Sham ones at the supercell's one k-point, which misses the band edges, and count from that functional's own valence-band top with no correction for the cell's charge, so they aren't transition levels. The nearest atoms needn't all be bonded.", "host_band_edges_on_r²SCAN's_structure_with_the_mean_potentials_aligned": {"r²SCAN": {"valence_band_top_eV": 0.0}, "HSE06": {"valence_band_top_eV": -0.26, "conduction_band_bottom_eV": 0.88}}, "host_static_permittivity_in_r²SCAN_principal_values": [11.7, 11.7, 11.7], "r²SCAN": {"moments_and_shares": "within VASP's atomic spheres", "nearest_atoms_of_the_replaced_atom_Å": {"Si": [2.35, 2.35, 2.36, 2.36]}, "by_charge": {"0": {"no_atom_moved_in_this_functional": true, "nearest_atoms_Å": {"Si": [1.72, 1.72, 2.96, 3.0]}, "largest_move_of_a_host_atom_Å": 0.33, "the_cell's_moment_μB": 0, "highest_filled_orbital": {"eV": -0.23, "percent_on_the_guest": 4}, "lowest_empty_orbital": {"eV": 0.94, "percent_on_the_guest": 2}}, "-1": {"nearest_atoms_Å": {"Si": [1.69, 1.69, 3.06, 3.07]}, "guest_off_its_site_Å": 1.22, "largest_move_of_a_host_atom_Å": 0.34, "the_cell's_moment_μB": 1, "moment_on_the_guest_μB": 0.01, "highest_filled_orbital": {"eV": 0.02, "percent_on_the_guest": 3}, "lowest_empty_orbital": {"eV": 0.59, "percent_on_the_guest": 2}}}}, "HSE06": {"moments_and_shares": "Hirshfeld's and Voronoi's, in our DFT code", "nearest_atoms_of_the_replaced_atom_Å": {"Si": [2.35, 2.35, 2.36, 2.36]}, "by_charge": {"0": {"nearest_atoms_Å": {"Si": [1.72, 1.72, 2.99, 3.02]}, "largest_move_of_a_host_atom_Å": 0.33, "the_cell's_moment_μB": 0, "highest_filled_orbital": {"eV": -0.25, "percent_on_the_guest": 7}, "lowest_empty_orbital": {"eV": 1.34, "percent_on_the_guest": 3}}, "-1": {"nearest_atoms_Å": {"Si": [1.68, 1.68, 3.04, 3.05]}, "guest_off_its_site_Å": 1.21, "largest_move_of_a_host_atom_Å": 0.34, "the_cell's_moment_μB": 1, "moment_on_the_guest_μB": 0.02, "highest_filled_orbital": {"eV": 0.0, "percent_on_the_guest": 3}, "lowest_empty_orbital": {"eV": 0.88, "percent_on_the_guest": 3}}}}, "DD-RSH-CAM": {"moments_and_shares": "Hirshfeld's and Voronoi's, in our DFT code", "nearest_atoms_of_the_replaced_atom_Å": {"Si": [2.35, 2.35, 2.36, 2.36]}, "by_charge": {"0": {"nearest_atoms_Å": {"Si": [1.68, 1.68, 3.03, 3.04]}, "largest_move_of_a_host_atom_Å": 0.36, "the_cell's_moment_μB": 0, "highest_filled_orbital": {"eV": -0.29, "percent_on_the_guest": 4}, "lowest_empty_orbital": {"eV": 1.33, "percent_on_the_guest": 3}}, "-1": {"nearest_atoms_Å": {"Si": [1.67, 1.67, 3.03, 3.04]}, "guest_off_its_site_Å": 1.19, "largest_move_of_a_host_atom_Å": 0.34, "the_cell's_moment_μB": 1, "moment_on_the_guest_μB": 0.03, "highest_filled_orbital": {"eV": -0.02, "percent_on_the_guest": 3}, "lowest_empty_orbital": {"eV": 0.83, "percent_on_the_guest": 3}}}}}, "structure": {"host": {"relaxed_in": "r²SCAN", "relaxed_by": "our DFT code", "origin_choice": 2, "cell": {"a": 5.444}, "sites": [["Si", "8a", 0.125, 0.125, 0.125]], "starting_structure": "a measured one from the Crystallography Open Database"}, "defect_in_r²SCAN": {"supercell_vectors_Å": [[8.167, -8.167, 0.0], [8.167, 0.0, 8.167], [0.0, -8.167, 8.167]], "the_16_nearest_atoms_from_the_guest_by_charge_Å": {"0": [["Si", -1.15, -1.13, -0.62], ["Si", 1.13, 1.15, -0.61], ["Si", 1.32, -1.32, 2.3], ["Si", -1.35, 1.36, 2.31], ["Si", 2.68, -0.03, -1.91], ["Si", 0.04, -2.68, -1.92], ["Si", -0.05, 2.7, -1.91], ["Si", -2.7, 0.05, -1.92], ["Si", -2.59, -2.58, 0.78], ["Si", 2.58, 2.59, 0.79], ["Si", 2.66, -2.66, 0.87], ["Si", 1.38, -1.38, -3.34], ["Si", -1.39, 1.4, -3.34], ["Si", -2.68, 2.69, 0.86], ["Si", 1.36, -4.04, -0.52], ["Si", 4.05, -1.36, -0.53]], "-1": [["Si", -1.17, 1.17, 0.32], ["Si", 1.17, -1.17, 0.32], ["Si", -1.12, -1.12, -2.62], ["Si", 1.13, 1.13, -2.62], ["Si", 2.75, 0.04, 1.57], ["Si", 0.04, 2.75, 1.56], ["Si", -2.75, -0.04, 1.57], ["Si", -0.04, -2.75, 1.57], ["Si", 1.4, 1.4, 2.93], ["Si", -1.4, -1.4, 2.93], ["Si", -2.6, 2.6, -1.16], ["Si", 2.6, -2.6, -1.16], ["Si", -2.61, -2.61, -1.33], ["Si", 2.61, 2.61, -1.32], ["Si", 0.0, 0.0, 4.24], ["Si", -4.03, -1.36, 0.1]]}}}, "notes": {"on all the methods": ["Charges from +2 to −2 were calculated, in a supercell of 54 atoms whose images lie 11.5 Å apart. There, at one mean-value k-point, away from Γ, VASP relaxed 56 defect structures with PBEsol, and then, with r²SCAN, the best at each charge that the defect held. A relaxation stops, often at its first step in the second functional, once it is predicted to gain under 4 meV more in the first or 8 meV in the second (16 after its first step), and that gain is counted. One that runs out of steps may have up to 50 meV left. The size correction (after Kumagai and Oba) uses a static permittivity of 11.7. Of the structures in PBEsol, 36 began from random distortions, at charges of 0, −1 and −2. Where PBEsol left other forms near the best there, the lowest few were relaxed in r²SCAN too. That stage found no clearly lower state that is counted.", "Only the nearest neighbours are listed, so longer bonds may be left out.", "Every value leaves out spin–orbit coupling, which in r²SCAN narrows the host's gap by 0.02 eV (2%).", "The host was relaxed with its symmetry kept. On a coarser k-mesh that both codes took, VASP's gap with the supercell's PAW files differs from our DFT code's in HSE06 by +0.010 eV (+0.9%), and in DD-RSH-CAM by +0.034 eV (+3.1%).", "DD-RSH-CAM's share of exact exchange comes from the electronic permittivity in r²SCAN, and wasn't made self-consistent. Fitted to the screening in the random-phase approximation on r²SCAN's bands, its inverse range is 1.23 Å⁻¹.", "The search can still miss a lower structure. In 91 settled defects of a random sample, twelve further random starting structures at each charge that they held lowered the least energy at some Fermi level by over 0.1 eV in 11, in r²SCAN's first supercell. The median of those falls was 0.4 eV (17% of the gap), and the largest 1.9 eV. Counting unstable charges too, 27 of 424 states fell by over 0.1 eV. This record's values include no such further random structures.", "To scale any error here, 0.1 eV is 8.8% of this crystal's gap in HSE06. The tests and other runs of ours that the methods' notes cite mostly used earlier builds of the programs."], "on r²SCAN": ["Aligned by the mean electrostatic potential, HSE06's valence-band top lies 0.26 eV below r²SCAN's, and its conduction-band bottom 0.09 eV above r²SCAN's, whose gap is 0.79 eV with the supercell's settings. Unless it is said below, a deep level stays put while those edges move, so its depth changes by that edge's shift.", "With r²SCAN, VASP also relaxed the states that are stable or nearly so in a larger supercell, of 128 atoms whose images lie 15.4 Å apart, and corrected them likewise. That changed their energies by +0.17 eV at 0, +0.06 eV at −1 and +0.45 eV at −2. In that cell they and the perfect crystal were last relaxed with four k-points in place of one, which by itself changed their energies by up to 0.27 eV. The results include those changes, while the structures and the relaxation that follows a capture are the first cell's. Any other charge takes the change of the nearest one that was repeated. Counting from the valence-band top, the first cell alone gave (0/−1) at 1.00 eV; (−1/−2) at 1.09 eV. A still larger cell might move (0/−1) and the formation energy by up to as much again, either way.", "At a charge of 0, it has 2 Si at 1.72 Å, where Si had 4 Si at 2.36 Å (of which 2 Si are now 2.96 to 3.00 Å away), and lies 0.8 Å off the site. At a charge of −1, with one unpaired electron and 60% of the atoms' spin on two Si, it has 2 Si at 1.69 Å, where Si had 4 Si at 2.36 Å (of which 2 Si are now 3.06 Å away), and lies 1.2 Å off the site.", "At a charge of −1 the defect can capture a hole from the valence-band top, which frees 0.89 eV. The atoms then move, by 5.1 amu^½ Å in mass-weighted distance, and give 0.17 eV to phonons, so the emission peaks at 0.72 eV. The two states' parabolas cross 0.79 eV up, which is the classical barrier to capture without light. Any error in HSE06's gap passes into these energies. The two charges' structures weren't found in matching places and orientations, and copies that are alike in the crystal can differ in energy in this supercell at its one k-point. So the final state was relaxed again from its copy nearest the initial structure, and ended 0.46 eV higher. The forces lead towards that copy, so the relaxation and distance above are to it. With the atoms held, the captured hole's level lies near its band as the supercell's own run has that, which needn't be at the edge from which these energies count. So it may be mixed with that band's states, which would weaken the forces, and the phonons' energy, the Huang–Rhys factor and any emission's width aren't settled. In our tests of an earlier version of this method in GaN, emission peaks were 0.15 to 0.9 eV too low, or 4 to 26% of its gap.", "By a count of its electrons it could be a donor, but no run at a positive charge gave a state that is counted. r²SCAN's valence band lies above HSE06's, and may cover a donor level. So any level near that band may be wrong, and a positive charge may be stable.", "O₂ is taken as no richer than at 1000 K and 1 bar, and all else is at 0 K.", "The chemical potentials rest on energies at 0 K in r²SCAN, by our DFT code, of the elements, the host and any competing phases, each relaxed within its symmetry and searched for lower magnetic states in small cells. Those phases were picked from lists of known and predicted crystals by earlier calculations and learned potentials' estimates, so one may have been missed. Unmeasured cells that seem to be only the host with a little of the guest weren't counted."], "on HSE06": ["Our DFT code then relaxed the perfect cell and three of the defect's structures in HSE06, on the same lattice. The perfect cell's atoms hardly moved. The valence-band top is the perfect cell's highest level, moved by HSE06's step from its k-point to the true top, and the gap of 1.1 eV is HSE06's by our DFT code.", "At each structure's end our DFT code searched for a lower electronic state, with the net spin free. The atoms were held in that search, so it can miss a state that is lower only once they have moved. For the states that count it found none more than 0.03 eV lower.", "With r²SCAN, VASP also relaxed the states that are stable or nearly so in a larger supercell, of 128 atoms whose images lie 15.4 Å apart, and corrected them likewise. That changed their energies by +0.17 eV at 0, +0.06 eV at −1 and +0.45 eV at −2. In that cell they and the perfect crystal were last relaxed with four k-points in place of one, which by itself changed their energies by up to 0.27 eV. HSE06 wasn't run in that cell, and its energies at those charges are given the same changes. A still larger cell might move a level by up to as much again, either way. Any other charge takes the change of the nearest one that was repeated.", "As the Fermi level rises through the gap, the defect's charge goes from 0 to −1. (0/−1) lies 0.83 eV above the valence-band top and 0.31 eV below the conduction-band bottom. No positive state was found to be stable in the gap.", "Counting from the valence-band top, the study from r²SCAN's energies, in the same gap, has (0/−1) at 0.89 eV.", "At a charge of 0, it has 2 Si at 1.72 Å, where Si had 4 Si at 2.36 Å (of which 2 Si are now 2.99 to 3.02 Å away), and lies 0.9 Å off the site. At a charge of −1, with one unpaired electron and 47% of the atoms' spin on two Si, it has 2 Si at 1.68 Å, where Si had 4 Si at 2.36 Å (of which 2 Si are now 3.04 Å away), and lies 1.2 Å off the site.", "The defect's own relaxation in HSE06 gained 0.01 eV at 0, 0.01 eV at −1 and 0.02 eV at −2.", "At a charge of −1 the defect can capture a hole from the valence-band top, which frees 0.83 eV. Its luminescence isn't settled, since in one parabola the forces would account for under half of the relaxation within the cell (as where a bond forms or breaks, or more rarely where one k-point sets the two states' unlike orientations apart in energy). The atoms then move, by 3.5 amu^½ Å in mass-weighted distance. Any error in HSE06's gap passes into these energies. The two charges' structures weren't found in matching places and orientations, and copies that are alike in the crystal can differ in energy in this supercell at its one k-point. So the final state was relaxed again from its copy nearest the initial structure, and ended 0.24 eV higher.", "The study in r²SCAN has this doubt. By a count of its electrons it could be a donor, but no run at a positive charge gave a state that is counted. r²SCAN's valence band lies above HSE06's, and may cover a donor level. So any level near that band may be wrong, and a positive charge may be stable."], "on DD-RSH-CAM": ["Our DFT code then relaxed the perfect cell and three of the defect's structures in DD-RSH-CAM, on the same lattice. The perfect cell's atoms hardly moved. The valence-band top is the perfect cell's highest level, moved by DD-RSH-CAM's step from its k-point to the true top, and the gap of 1.1 eV is DD-RSH-CAM's by our DFT code. DD-RSH-CAM's share of exact exchange falls from 100% at short range to 8% at long range, which is the inverse of the crystal's electronic permittivity, and is half way between at 0.4 Å.", "At each structure's end our DFT code searched for a lower electronic state, with the net spin free. The atoms were held in that search, so it can miss a state that is lower only once they have moved. For the states that count it found none more than 0.03 eV lower.", "With r²SCAN, VASP also relaxed the states that are stable or nearly so in a larger supercell, of 128 atoms whose images lie 15.4 Å apart, and corrected them likewise. That changed their energies by +0.17 eV at 0, +0.06 eV at −1 and +0.45 eV at −2. In that cell they and the perfect crystal were last relaxed with four k-points in place of one, which by itself changed their energies by up to 0.27 eV. DD-RSH-CAM wasn't run in that cell, and its energies at those charges are given the same changes. A still larger cell might move a level by up to as much again, either way. Any other charge takes the change of the nearest one that was repeated.", "As the Fermi level rises through the gap, the defect's charge goes from 0 to −1. (0/−1) lies 0.80 eV above the valence-band top and 0.29 eV below the conduction-band bottom. No positive state was found to be stable in the gap.", "Counting from the valence-band top, the study from r²SCAN's energies, in HSE06's gap of 1.1 eV, has (0/−1) at 0.89 eV. That puts (0/−1) 0.25 eV below HSE06's conduction-band bottom.", "At a charge of 0, it has 2 Si at 1.68 Å, where Si had 4 Si at 2.36 Å (of which 2 Si are now 3.03 Å away), and lies 0.9 Å off the site. At a charge of −1, with one unpaired electron and 47% of the atoms' spin on two Si, it has 2 Si at 1.67 Å, where Si had 4 Si at 2.36 Å (of which 2 Si are now 3.03 Å away), and lies 1.2 Å off the site.", "The defect's own relaxation in DD-RSH-CAM gained 0.04 eV at 0, 0.04 eV at −1 and 0.04 eV at −2.", "At a charge of −1 the defect can capture a hole from the valence-band top, which frees 0.80 eV. Its luminescence isn't settled, since in one parabola the forces would account for under half of the relaxation within the cell (as where a bond forms or breaks, or more rarely where one k-point sets the two states' unlike orientations apart in energy). The atoms then move, by 3.5 amu^½ Å in mass-weighted distance. Any error in DD-RSH-CAM's gap passes into these energies. The two charges' structures weren't found in matching places and orientations, and copies that are alike in the crystal can differ in energy in this supercell at its one k-point. So the final state was relaxed again from its copy nearest the initial structure, and ended 0.30 eV higher.", "The study in r²SCAN has this doubt. By a count of its electrons it could be a donor, but no run at a positive charge gave a state that is counted. r²SCAN's valence band lies above HSE06's, and may cover a donor level. So any level near that band may be wrong, and a positive charge may be stable."]}, "run_times": ["HSE06 single point, with a search for lower states, in our DFT code (54 atoms): 12 s on one H100.", "HSE06 relaxation, with a search for lower states, in our DFT code, 3 runs (54 atoms): 12 to 24 s each on one H100.", "HSE06 band edges of the host in our DFT code (2 atoms): 6 s on 16 vCPUs (AMD EPYC).", "HSE06 relaxation, with a search for lower states, in our DFT code (54 atoms): 16 s on one H200.", "DD-RSH-CAM single point, with a search for lower states, in our DFT code, 2 runs (54 atoms): 12 to 25 s each on one H100.", "DD-RSH-CAM relaxation, with a search for lower states, in our DFT code, 2 runs (54 atoms): 16 to 23 s each on one H200.", "DD-RSH-CAM band edges of the host in our DFT code (2 atoms): 8 s on 16 vCPUs (AMD EPYC).", "DD-RSH-CAM relaxation, with a search for lower states, in our DFT code, 2 runs (54 atoms): 19 to 21 s each on one H100.", "HSE06 single point, with a search for lower states, in our DFT code (54 atoms): 11 s on one H200.", "HSE06 relaxation, with a search for lower states, in our DFT code (54 atoms): 485 s on 8 vCPUs (Intel Xeon).", "DD-RSH-CAM relaxation, with a search for lower states, in our DFT code (54 atoms): 685 s on 8 vCPUs (Intel Xeon).", "HSE06 single point of a reference in our DFT code, 2 runs (2 atoms): 10 to 11 s each on 8 vCPUs (AMD EPYC).", "r²SCAN single point, with a search for lower states, in our DFT code, 3 runs (54 atoms): 28 to 45 s each on 8 vCPUs (AMD EPYC).", "r²SCAN single point of a reference in our DFT code, 2 runs (2 atoms): 3 to 9 s each on 8 vCPUs (AMD EPYC).", "G₀W₀ of the host in our DFT code (2 atoms): 6 s on 16 vCPUs (AMD EPYC).", "G₀W₀ of a doped supercell in our DFT code (54 atoms): 110 s on 16 vCPUs (AMD EPYC)."]}